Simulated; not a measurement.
{"formula": "Ac2TeSF2", "space_group": "P-3m1", "property": "spin–orbit splittings at the band edges", "method": {"name": "r²SCAN with spin–orbit coupling", "program": "dft", "known_error": "In our tests on 11 semiconductors with no atom heavier than tellurium, r²SCAN's split-off energies were typically 5% under the measured ones (in Carrier and Wei, arXiv:cond-mat/0403409), while its gaps are usually too narrow, and its spin splittings have had only one test against measurement (Sakano et al., arXiv:1205.3005)."}, "notes": ["The bands, and so the gap, were made self-consistent with spin–orbit coupling, with no atom moved.", "The crystal has an inversion, which with time reversal keeps every level twofold, so no band's spins are split.", "The remaining notes are on the crystal's structure and ground state.", "The gap in r²SCAN is typically 20 to 30% too narrow, by our tests.", "With spin–orbit coupling a gap in r²SCAN is usually too narrow, so it needn't be nearer the real one than the gap without."], "caution": "Some of these results are doubtful; see the notes after them.", "values": {"r²SCAN_gap_without_the_coupling_eV": 1.98, "r²SCAN_gap_with_the_coupling_eV": 1.7, "valence_top_at": "Γ", "conduction_bottom_at": "Γ", "valence_spin_splitting_meV": 0, "valence_spin_splitting_coefficient_α_eV_Å": 0, "conduction_spin_splitting_meV": 0, "conduction_spin_splitting_coefficient_α_eV_Å": 0}, "structure": {"cell": {"a": 4.397, "c": 8.586}, "sites": [["Ac", "2d", "1/3", "2/3", 0.2734], ["Te", "1a", 0, 0, 0], ["S", "1b", 0, 0, 0.5], ["F", "2d", "1/3", "2/3", 0.7225]], "relaxed_in": "r²SCAN", "starting_structure": "a calculated one from the Alexandria database"}, "ground_state": {"method": "r²SCAN", "program": "dft", "energy_above_hull_meV_per_atom": 8, "magnetic_order": "none"}, "notes_on_the_results": {"notes": ["Without the coupling, the valence edge at Γ has three levels within 628 meV. With it, the second pair of levels there lies 340 meV lower than the first, and the third 1.16 eV lower. The closest fit to one threefold level has a split-off energy of 810 meV. That doesn't count as a value, since levels so far apart may be unrelated, and fit by chance.", "Without the coupling, the conduction edge isn't a threefold level that lies clear of the other bands, so it gets no split-off energy."]}, "run_times": {"this_property": ["r²SCAN+SOC single point with band energies (6 atoms, 81 k-points, with a search for the band edges over many further k-points): 35 s on 16 vCPUs (Intel Xeon)."]}}